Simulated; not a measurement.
{"formula": "Li4AgCrCl8", "space_group": "Cmmm", "property": "effective masses", "method": {"name": "r²SCAN+U without spin–orbit coupling or phonons, as the bare bands' conductivity masses, averaged over each edge's carriers at 300 K", "program": "The DFT code and BoltzTraP2 26.3.1"}, "notes": ["A carrier's mass is the harmonic mean over directions.", "The distance to the next band is the least at one k-point, among the states within 0.1 eV of the edge.", "A density-of-states mass is that of one band with both spins which would hold as many carriers.", "The moments are held in their order, which a real crystal may have lost at 300 K. Another order, even of nearly the same energy, can halve or double a heavy mass.", "Values are capped at 50 mₑ. A heavier mass is only rough, and the interpolation's noise can make it far too light.", "These masses can depend strongly on the U, and with the same U two codes differed by a quarter in one of our tests. Real carriers in such a crystal may hop as small polarons, which are left out.", "Coordinates of k are in the reciprocal axes of the conventional cell.", "The remaining notes are on the crystal's structure and ground state.", "In our tests on five chlorides and bromides, the gap in r²SCAN with a U was up to 1.5 eV too narrow.", "r²SCAN+U can choose the wrong magnetic order, or give one to a crystal that really has none."], "caution": "Some of these results are doubtful; see the notes after them.", "values": {"electron_mass_mₑ": 4.6, "electron_masses_by_direction_mₑ": {"along a": 2.5, "along c": 4.1, "along b": "over 50"}, "electron_density_of_states_mass_mₑ": 4.4, "effective_density_of_conduction_states_at_300_K_per_cm3": 2.3e+20, "conduction_bottom_at": "zone-boundary point k = (0.5, 0.5, 0.5)", "distance_to_the_next_conduction_band_of_its_spin_eV": 0.03, "distance_to_the_conduction_bottom_of_the_other_spin_eV": 1.28, "hole_mass_mₑ": 2.3, "hole_masses_by_direction_mₑ": {"along c": 0.96, "along a": 4.9, "along b": 18}, "hole_density_of_states_mass_mₑ": 6.6, "effective_density_of_valence_states_at_300_K_per_cm3": 4.2e+20, "valence_top_at": "zone-boundary point k = (0, 1, 0)", "distance_to_the_next_valence_band_of_its_spin_eV": 0.02, "distance_to_the_valence_top_of_the_other_spin_eV": 0.0}, "structure": {"cell": {"a": 7.227, "b": 10.198, "c": 7.522}, "sites": [["Li", "8m", 0.25, 0.25, 0.2329], ["Ag", "2a", 0, 0, 0], ["Cr", "2d", 0, 0, 0.5], ["Cl", "4i", 0, 0.2655, 0], ["Cl", "4j", 0, 0.2317, 0.5], ["Cl", "8o", 0.2361, 0, 0.2823]], "relaxed_in": "r²SCAN+U (U = 1 eV on Cr)", "starting_structure": "a calculated one, made by putting other elements into a structure from the Materials Project or the Crystallography Open Database and relaxing it with the learned potential PET-OMat"}, "ground_state": {"method": "r²SCAN+U", "program": "dft", "energy_above_hull_meV_per_atom": 15, "magnetic_order": "ferromagnetic", "kind_of_order_is_decided_in_this_method": false}, "notes_on_the_results": {"notes": ["Electrons, whose edge lies at the zone-boundary point k = (0.5, 0.5, 0.5): 2.55 mₑ along a, 4.14 along c and 57 along b, with a harmonic mean of 4.61. Their density-of-states mass, that of one band with both spins which would hold as many carriers as all their valleys do, is 4.44 mₑ. At the edge's own wavevector, the next band of its spin lies 0.16 eV higher. Among the states within 0.1 eV of the edge, that vertical distance falls to about 0.03 eV. The other spin's edge lies about 1.28 eV higher.", "HSE06 puts the valence top at Γ, so the holes' masses may differ from these.", "The gap of these bands, 1.72 eV, is well under HSE06's, 2.95, but HSE06 can overstate the gaps of such compounds, so either may be the nearer.", "The remaining notes are on the crystal's structure and ground state.", "The magnetic order is undecided, since the lowest states are too close to rank with confidence."], "on_the_method": {"known_error": "We have no test on magnets or on bands as narrow as its electrons', whose masses depend strongly on the functional and the U, and whose real carriers often hop as small polarons."}}, "run_times": {"this_property": ["r²SCAN+U single point with band energies, 7 runs (14 atoms, 144 k-points, spin-polarised): from 9 s (bands at 64 k-points) to 63 s (bands at 320 k-points) on 16 vCPUs, summing to 4.0 min.", "BoltzTraP2, band interpolation and Boltzmann transport (14 atoms, 6 bands, 580 irreducible k-points): 17 s on 4 vCPUs (AMD EPYC).", "Together these used 66 vCPU-minutes."]}}